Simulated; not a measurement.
{"formula": "Ba8PN3I4", "space_group": "R-3m", "property": "relaxed structure and formation energy", "method": {"name": "r²SCAN+rVV10", "program": "dft"}, "notes": ["A learned potential took the relaxation's first steps, and DFT finished it. No distortion of lower symmetry was looked for, except any that an order of spins or orbitals brings, so the crystal may be unstable against one.", "The values with spin–orbit coupling rest on a further run, with no atom moved. All the others leave it out.", "The hull is built from a list of measured and predicted phases of these elements, in the same method. Most of those were relaxed by a learned potential and then loosely by DFT, which in a few left the potential's cell as it was.", "A label such as Ba1 counts that element's sites, in the structure's order.", "Our list of phases has no other structure of this formula, so none was compared.", "The gap in r²SCAN+rVV10 is typically 20 to 30% too narrow, by our tests."], "caution": "Some of these results are doubtful; see the notes after them.", "structure": {"cell": {"a": 8.631, "c": 24.89}, "sites": [["Ba", "6c", 0, 0, 0.2737], ["Ba", "18h", 0.1545, 0.8455, 0.6067], ["P", "3a", 0, 0, 0], ["N", "9e", 0.5, 0, 0], ["I", "3b", 0, 0, 0.5], ["I", "9d", 0.5, 0, 0.5]], "relaxed_in": "r²SCAN+rVV10", "before_relaxation": {"source": "a calculated one from the Alexandria database", "space_group": "R-3m", "cell": {"a": 8.77, "c": 25.254}, "sites": [["Ba", "6c", 0, 0, 0.2739], ["Ba", "18h", 0.1556, 0.8444, 0.6067], ["P", "3a", 0, 0, 0], ["N", "9e", 0.5, 0, 0], ["I", "3b", 0, 0, 0.5], ["I", "9d", 0.5, 0, 0.5]]}}, "values": {"formation_energy_eV_per_atom": -1.373, "energy_above_hull_meV_per_atom": 38, "cohesive_energy_eV_per_atom": 3.97, "band_gap_eV": 1.23, "density_g_per_cm3": 5.21, "volume_Å3_per_atom": 33.45, "magnetic_order": "none", "formation_energy_with_spin_orbit_eV_per_atom": -1.367, "band_gap_with_spin_orbit_eV": 1.21, "dimensions_of_bonding": 3, "is_polar": false, "nearest_neighbours_Å": {"Ba–N": 2.83, "Ba–P": 3.06, "Ba–I": 3.52}, "neighbours": {"Ba1": "3 N at 2.90 Å and 3 I at 3.65 Å [BaN₃I₃ octahedron, angles 73 to 96°]", "Ba2": "2 N at 2.83 Å, 1 P at 3.06 Å and 3 I (1 at 3.52 and 2 at 3.71 Å) [BaN₂PI₃ octahedron, angles 71 to 99°]", "P": "6 Ba at 3.06 Å", "N": "6 Ba (4 at 2.83 and 2 at 2.90 Å)", "I1": "6 Ba at 3.52 Å", "I2": "6 Ba (2 at 3.65 and 4 at 3.71 Å)"}, "shortest_distances_of_other_pairs_Å": {"Ba–Ba": 3.77}, "lowest_mixture_of_other_formulas": [{"formula": "Ba2NI", "space_group": "R-3m", "share_of_atoms": 0.75, "formation_energy_eV_per_atom": -1.312, "structure_is_by_analogy": true}, {"formula": "Ba2PI", "space_group": "R-3m", "share_of_atoms": 0.25, "formation_energy_eV_per_atom": -1.711, "structure_is_by_analogy": true}], "energy_above_that_mixture_meV_per_atom": 38}, "notes_on_the_results": {"notes": ["Through its 3 N and 3 I, Ba1 shares edges with 12 Ba, and corners with 6 Ba (Ba–N/I–Ba 180°). Through its 1 P, 2 N and 3 I, Ba2 shares edges with 12 Ba, and corners with 6 Ba (Ba–N/P/I–Ba 180°).", "The formation energy is relative to bcc Ba, black P (measured enthalpies usually start from red P or else from white P, which lies higher), N₂ molecules and solid I₂.", "No moments survive from a start with parallel spins.", "Whether the band gap is direct is left open, since the calculated cell is nearly 4 copies of a smaller one, whose bands it folds together."], "on_the_method": {"known_error": "On compounds with a large volume per atom in our tests, it missed measured formation enthalpies by 0.06 eV per atom and volumes by 1.7% on average. Its competing phases and elements may have used any of our builds. Put on one zero, their energies agreed within 0.13 meV per atom in nine of ten, but about one magnetic run in fifty ended in another state."}}, "run_times": {"relaxation_and_ground_state": ["The learned potential PET-MAD, first guess at the structure, which DFT may not use (16 atoms): 11 s on 4 vCPUs (Intel Xeon).", "r²SCAN+rVV10 single point, 2 runs (16 atoms): 10 s (16 k-points) and 25 s (25 k-points, spin-polarised) on 4 vCPUs (Intel Xeon).", "r²SCAN+rVV10 single point (16 atoms, 108 k-points): 10 s on 16 vCPUs (Intel Xeon).", "r²SCAN+rVV10 relaxation (16 atoms, 25 k-points, 4 steps): 6 s on 16 vCPUs (Intel Xeon).", "r²SCAN+rVV10 single point with band energies (16 atoms, 25 k-points, bands at 28 k-points): 13 s on 16 vCPUs (Intel Xeon).", "r²SCAN+rVV10 single point with band energies (16 atoms, 25 k-points, bands at 3 k-points): 13 s on 4 vCPUs (Intel Xeon).", "r²SCAN+rVV10+SOC single point with band energies (16 atoms, 16 k-points, bands at 7 k-points): 19 s on 16 vCPUs (Intel Xeon).", "Together these used 17 vCPU-minutes."]}}